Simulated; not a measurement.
{"formula": "EuInGe2O7", "space_group": "C2", "property": "orbital make-up of the electronic states", "method": {"name": "r²SCAN, with Löwdin's projections of the states", "program": "our DFT code", "known_error": "In our tests on 61 crystals, our DFT code and VASP agreed within 0.05 eV on a centre and 1 point on a share nine times in ten, but another choice of orbitals often changes a share by 10 to 60% of itself, and typically moves a centre by 0.1 eV, or by 0.3 for an early metal's d and 0.7 for a metal's p."}, "notes": ["Our DFT code projects the states on free atoms' orbitals, made orthogonal by Löwdin's method, and our own script averages over energy, so counts and shares are approximate.", "A shell's centre is the mean energy of the middle 80% of its filled states, over all its element's atoms, and its marks are the means around their 10% and 90% points. Its count includes its share of the bonds, so a formally empty shell has one too.", "What a shell has below the lowest energy that is counted, as in the 2s bands of N, O and F, is left out, so its count can be short.", "Energies are from the valence-band top, and states are counted down to −12 eV, or −17 for In 5s and Ge 4s. A shell may have gaps between its marks, so its centre is a mean and needn't be a level. Weight in a distant band can pull a mark far out, and the centre too.", "The shares of the highest filled and the lowest empty state are means over any states that are degenerate with them. Those within 0.3 eV can differ, since a flatter band nearby can outweigh that state.", "The rest of the states lies in shells that aren't named, such as most elements' outer s, or in no orbital, as between the atoms. Most metals' empty p shells aren't projected on, so their neighbours' counts and shares take in part of that weight.", "The d shell of Eu is wide enough to take in part of the neighbours' states, so its weight in the filled states can be too high.", "These states are calculated without spin–orbit coupling, which would split Eu 4f and In 5p.", "The remaining notes are on the crystal's structure and ground state.", "r²SCAN puts Eu's filled 4f levels too high, which narrows the gap of a compound of divalent Eu or closes it, and its volume can be 5% too small. It also binds trivalent Eu too weakly, by about 0.6 eV for each Eu atom beyond its usual error, in our test against measurement.", "Beside the open 4f shell of trivalent Ce, Eu or Yb, the gap in r²SCAN usually opens at the 4f levels, and was 4 to 8 times too narrow in our tests on five oxides.", "r²SCAN can choose the wrong magnetic order, or give one to a crystal that really has none."], "caution": "The crystal's structure or ground state is in some doubt; see the notes after the results.", "values": {"filled_shells": {"Eu 5d": {"electrons_per_atom": 1.1, "centre_eV": -2.76, "lower_mark_eV": -5.4, "upper_mark_eV": -1.1}, "Eu 4f": {"electrons_per_atom": 6.2, "centre_eV": -0.84, "lower_mark_eV": -1.7, "upper_mark_eV": -0.2}, "In 5s": {"electrons_per_atom": 0.5, "centre_eV": -5.14, "lower_mark_eV": -7.3, "upper_mark_eV": -2.7}, "In 5p": {"electrons_per_atom": 0.7, "centre_eV": -3.35, "lower_mark_eV": -5.4, "upper_mark_eV": -1.8}, "Ge 4s": {"electrons_per_atom": 0.5, "centre_eV": -7.12, "lower_mark_eV": -9.0, "upper_mark_eV": -4.8}, "Ge 4p": {"electrons_per_atom": 1.0, "centre_eV": -3.96, "lower_mark_eV": -5.6, "upper_mark_eV": -2.4}, "O 2p": {"electrons_per_atom": 5.0, "centre_eV": -2.29, "lower_mark_eV": -5.3, "upper_mark_eV": -0.8}}, "shares_within_0.3_eV_of_the_valence_band_top_percent": {"Eu 4f": 70, "O 2p": 27, "the rest": 2}, "shares_within_0.3_eV_of_the_conduction_band_bottom_percent": {"Eu 4f": 87, "O 2p": 11, "the rest": 1}, "shares_of_the_highest_filled_state_percent": {"Eu 4f": 58, "O 2p": 40, "the rest": 2}, "shares_of_the_lowest_empty_state_percent": {"Eu 4f": 93, "O 2p": 5, "the rest": 1}, "other_spins_edge_below_the_valence_band_top_eV": 0.47, "other_spins_edge_above_the_conduction_band_bottom_eV": 2.62, "top_and_bottom_have_opposite_spins": false}, "structure": {"cell": {"a": 6.975, "b": 9.017, "c": 4.871, "beta": 101.04}, "sites": [["Eu", "2a", 0, 0, 0], ["In", "2a", 0, 0.6079, 0], ["Ge", "4c", 0.2241, 0.2913, 0.4143], ["O", "2b", 0, 0.2329, 0.5], ["O", "4c", 0.1083, 0.7996, 0.2713], ["O", "4c", 0.2149, 0.4552, 0.2208], ["O", "4c", 0.2385, 0.6375, 0.7894]], "relaxed_in": "r²SCAN", "starting_structure": "a calculated one from the Alexandria database"}, "ground_state": {"method": "r²SCAN", "program": "our DFT code", "energy_above_hull_meV_per_atom": 19, "magnetic_order": "ferromagnetic", "kind_of_order_is_decided_in_this_method": false}, "notes_on_the_results": {"notes": ["The remaining notes are on the crystal's structure and ground state.", "Its Eu has a moment of about 6 μB, which marks it as trivalent, or nearly so. The real trivalent ion has no moment in its ground state, since its orbital moment, which is left out here, cancels its spin. r²SCAN also puts its one empty majority-spin 4f level at or just above the Fermi level, which closes any real gap or makes it far too narrow.", "The magnetic order is undecided, since the lowest states are too close to rank with confidence.", "The gap depends on the order: in r²SCAN and on the same k-points, another state, with opposed spins and no net moment, has a gap that is 0.10 eV wider."]}, "run_times": {"this_property": ["Our DFT code, r²SCAN single point with density of states (11 atoms, 6×6×6 k-mesh, 1,200-point k-mesh for the density of states, spin-polarised): 2.7 min on 16 vCPUs (Intel Xeon)."]}}